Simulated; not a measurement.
{"formula": "Ag2HgI4", "space_group": "P-42m", "property": "point defect", "of": {"defect": "interstitial Hg"}, "method": {"name": "HSE06 supercell at one k-point, with the atoms held where r²SCAN+rVV10 left them after a search in PBEsol, and corrected for its size", "program": "VASP 6.6.1, with our DFT code for the band gap and the permittivities, and pydefect 0.10.1 for the correction"}, "notes": ["Charges from +2 to 0 were calculated, in a supercell of 56 atoms whose images lie 12.7 Å apart. There, at one mean-value k-point, away from Γ, VASP relaxed seven defect structures with PBEsol, and then, with r²SCAN+rVV10, the best at each charge that the defect held. A relaxation stops, often at its first step in the second functional, once it is predicted to gain under 4 meV more in the first or 8 meV in the second, and that gain is counted. One that runs out of steps may have up to 50 meV left. The size correction (after Kumagai and Oba) uses a static permittivity of 8.7 to 9.2 by axis.", "Only its likeliest places were calculated, so a lower one may have been missed. Only the nearest neighbours are listed, so longer bonds may be left out.", "The remaining notes are on the crystal's structure and ground state.", "r²SCAN+rVV10 puts Cu's and Ag's filled d levels too high, so such a compound's gap is typically 1 to 2 eV too narrow, and can close.", "With spin–orbit coupling a gap in r²SCAN+rVV10 is usually too narrow, so it needn't be nearer the real one than the gap without."], "caution": "Some of these results are doubtful; see the notes after them.", "values": {"host_band_gap_eV": 2.03, "stable_charges": [2, 0], "further_charges_may_be_stable": true, "transition_levels": [{"charges": "+2/0", "above_valence_band_eV": 1.16, "below_conduction_band_eV": 0.87}]}, "structure": {"cell": {"a": 6.369, "c": 6.322}, "sites": [["Ag", "2e", 0.5, 0, 0], ["Hg", "1b", 0.5, 0.5, 0.5], ["I", "4n", 0.2319, 0.2319, 0.2668]], "relaxed_in": "r²SCAN+rVV10", "starting_structure": "a calculated one from the Materials Project"}, "ground_state": {"method": "r²SCAN+rVV10", "program": "our DFT code", "energy_above_hull_meV_per_atom": 9, "magnetic_order": "none"}, "notes_on_the_results": {"notes": ["VASP then ran HSE06 on three of the defect's structures and on the perfect cell, with the atoms held. Those are the states that were stable in r²SCAN or might become so, and the hybrid hasn't tested any other charge. The valence-band top is the perfect cell's highest level, moved by r²SCAN's step from its k-point to the true top, and the gap of 2.0 eV is HSE06's by our DFT code. These values leave out spin–orbit coupling, which narrows the ground state's gap by 0.22 eV.", "As the Fermi level rises through the gap, the defect's charge goes from +2 to 0. (+2/0) lies 1.16 eV above the valence-band top and 0.87 eV below the conduction-band bottom. It takes more than one electron at once (negative U), and there the charge +1 lies 0.17 eV higher. No negative state was found to be stable in the gap.", "Counting from the valence-band top, the study from r²SCAN+rVV10's energies, in the same gap, has (+2/0) at 0.96 eV.", "At a charge of +2, it has 4 I at 2.85 to 2.87 Å. At a charge of 0, it has 2 Ag at 2.96 Å, 1 Hg at 2.97 Å and 3 I at 3.27 to 3.43 Å.", "No run was made at a negative charge, since the search stops where PBEsol shows no level of the defect's own for more electrons, so such a state isn't ruled out.", "Another form of this crystal is 4 meV per atom lower, so this one may be unstable to a distortion that this supercell can't hold."], "on_the_method": {"known_error": "This sort of defect wasn't checked systematically, but donors' levels deeper than 0.1 eV were 0.3 eV from measured ones on average, and anion vacancies' 0.5 eV."}}, "run_times": {"this_property": ["Our DFT code, r²SCAN single point, 2 runs (7 atoms): 8 s (36 k-points) and 16 s (150 k-points) on 4 vCPUs (AMD EPYC).", "Our DFT code, r²SCAN single point with band energies, 2 runs (7 atoms, 36 k-points): 8 s (bands at 3 k-points) and 19 s (bands at 46 k-points) on 4 vCPUs (AMD EPYC).", "Our DFT code, HSE06 single point with band energies (7 atoms, 54 k-points, bands at 2 k-points): 78 s on 16 vCPUs (Intel Xeon).", "Our DFT code, r²SCAN single point with band energies (7 atoms, 5×5×5 k-mesh, bands at 4 k-points): 14 s on 4 vCPUs (Intel Xeon).", "Our DFT code, r²SCAN DFPT Γ-point phonons, permittivity and Born charges with their ground state (7 atoms, 5×5×5 k-mesh, further k-points of its own for the field's response): 60 s on 16 vCPUs (Intel Xeon).", "pydefect, finite-size charge corrections, 9 runs: 2 to 4 s each on 4 vCPUs, summing to 22 s.", "Its runs, timed or not, include those on the perfect crystal, and the semilocal search for the defect's structures."]}}